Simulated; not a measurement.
{"formula": "NaAgZnF4", "space_group": "Imma", "property": "point defect", "of": {"defect": "Al on Zn's site"}, "method": {"name": "r²SCAN supercell at one k-point, searched from several starting structures in PBEsol, corrected for its size, and set against HSE06's band edges", "program": "VASP 6.6.1, with our DFT code for the band edges and the permittivity, and pydefect 0.10.1 for the correction"}, "notes": ["Charges from +1 to −1 were calculated, in a supercell of 84 atoms whose images lie 11.3 Å apart. There, at one mean-value k-point, away from Γ, VASP relaxed eleven defect structures with PBEsol, and then, with r²SCAN, the best at each charge that the defect held. A relaxation stops, often at its first step in the second functional, once it is predicted to gain under 4 meV more in the first or 8 meV in the second, and that gain is counted. One that runs out of steps may have up to 50 meV left. The size correction (after Kumagai and Oba) uses a static permittivity of 5.4 to 6.9 by axis.", "The remaining notes are on the crystal's structure and ground state.", "r²SCAN puts Cu's and Ag's filled d levels too high, so such a compound's gap is typically 1 to 2 eV too narrow, and can close."], "caution": "Some of these results are doubtful; see the notes after them.", "values": {"host_band_gap_eV": 3.78, "stable_charges": [1, -1], "further_charges_may_be_stable": true, "transition_levels": [{"charges": "+1/-1", "above_valence_band_eV": 3.53, "below_conduction_band_eV": 0.24}], "formation_energy_with_fermi_level_at_valence_band_top_eV": {"+1": -0.73, "-1": 6.33}, "formation_energy_with_fermi_level_in_mid_gap_eV": 1.16, "growth_for_these_energies": {"favours_the_defect": "most", "chemical_potentials_from_elements_at_0_K_eV": {"Al": -9.92, "Zn": -3.8}, "in_equilibrium_with": ["the phases into which the crystal would decompose, in its place", "solid AgF from our own calculations", "solid NaZnF₃ from the Materials Project", "solid Ag₅F₄ from our own calculations", "solid Ag₂ZnF₄ from OQMD", "solid Na₃AlF₆ from the Materials Project"]}}, "structure": {"cell": {"a": 6.292, "b": 6.698, "c": 9.392}, "sites": [["Na", "4a", 0, 0, 0], ["Ag", "4e", 0, 0.25, 0.6296], ["Zn", "4c", 0.25, 0.25, 0.25], ["F", "8h", 0, 0.0468, 0.244], ["F", "8i", 0.2338, 0.25, 0.0404]], "relaxed_in": "r²SCAN", "starting_structure": "a calculated one from the Alexandria database"}, "ground_state": {"method": "r²SCAN", "program": "our DFT code", "energy_above_hull_meV_per_atom": 48, "magnetic_order": "none"}, "notes_on_the_results": {"notes": ["Aligned by the mean electrostatic potential, HSE06's valence-band top lies 1.05 eV below r²SCAN's, and its conduction-band bottom 0.55 eV above r²SCAN's, whose gap is 2.18 eV with the supercell's settings. Unless it is said below, a deep level stays put while those edges move, so its depth changes by that edge's shift.", "The level (+1/−1) takes more than one electron at once, but there the charge 0 lies 0.04 eV higher by a hydrogen-like estimate, so near that a negative U isn't shown.", "At a charge of +1, it has 6 F at 1.79 to 1.84 Å, where Zn had 6 F at 1.97 to 2.08 Å. At a charge of −1, it has 6 F at 1.78 to 1.85 Å, where Zn had 6 F at 1.97 to 2.08 Å, and lies 0.4 Å off the site, and 2 Ag atoms have moved 1.7 to 1.8 Å off their sites.", "These energies put the crystal 48 meV per atom above its competing phases of other formulas, so it is taken as level with them, which narrows the chemical potentials' range or fixes them.", "At a charge of −1 the extra electrons spread widely from each of the search's usual starting structures that settled in PBEsol, whose conduction band lies too low. So four distorted starting structures were relaxed again at a k-point where that band lies 0.70 eV higher. The lowest structure that kept those electrons localised was relaxed in r²SCAN at the usual k-point, and kept them there too.", "F₂ is taken as no richer than at 1000 K and 1 bar, and all else is at 0 K. With the Fermi level less than 0.73 eV above the valence-band top its energy is below zero, so it would form until it had pushed the Fermi level back.", "The level (+1/−1) lies inside r²SCAN's own conduction band, and would leave the gap if it moved with that edge to HSE06's. Only the nearest neighbours are listed, so longer bonds may be left out. HSE06 often makes so wide a gap too narrow, by a few tenths of an eV or, in the widest, by over 2 eV, so levels may lie further from one edge or both than is given, and one just inside the true gap may be missed. The edges' error also passes into the formation energies of charged states, and of those with a shallow or localised carrier."], "on_the_method": {"known_error": "Twenty donors' levels were 0.15 eV from measured ones on average, but the seven deeper than 0.1 eV were 0.4 off and the worst 1.4; formation energies were 0.5 eV off for Schottky and Frenkel pairs, nearly all in halides, and a like calculation of neutral oxygen vacancies was 0.8 eV off."}}, "run_times": {"this_property": ["Our DFT code, r²SCAN single point (14 atoms, 48 k-points): 10 s on 4 vCPUs (Intel Xeon).", "Our DFT code, HSE06 single point with band energies (14 atoms, 48 k-points, bands at 1 k-point): 52 s on 16 vCPUs (Intel Xeon).", "Our DFT code, r²SCAN single point with band energies (14 atoms, 5×5×5 k-mesh, bands at 4 k-points): 16 s on 4 vCPUs (Intel Xeon).", "Our DFT code, r²SCAN DFPT Γ-point phonons, permittivity and Born charges with their ground state (14 atoms, 72 k-points, further k-points of its own for the field's response): 79 s on 16 vCPUs (Intel Xeon).", "pydefect, finite-size charge corrections, 11 runs: 1 to 3 s each on 4 vCPUs (AMD EPYC), summing to 24 s.", "Its runs, timed or not, include those on the perfect crystal, and any on an element, but not those behind its hull of competing phases."]}}